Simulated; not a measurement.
{"property": "how strain changes a point defect's energies", "host": "B2 RuAl", "formula": "RuAl", "defect": "Be on a site of Al", "symbol": "Be_Al", "method": "Plane-wave PAW DFT, in a supercell of 128 sites with 6×6×6 k-points, Methfessel–Paxton smearing of 0.2 eV and the defect's own symmetry, at 0 K and without vibrations, dispersion or spin–orbit coupling. It started on that site and was rattled and relaxed, and no other site was searched. PBEsol relaxed the atoms to 0.005 eV/Å without strain, and to 0.01 at each strain of the series. r²SCAN and RPBE each moved the atoms again, without strain. Each method has its own lattice and elastic constants, and its cutoff's middle is 390 eV in PBEsol, 450 eV in r²SCAN and 390 eV in RPBE. Each relaxed cell was searched for lower electronic states of that symmetry. A strained one starts from the unstrained structure and magnetic order, so another form may come lower under strain. Dipoles come from the stress less the perfect supercell's, averaged over the defect's own symmetry.", "known_error": "On about 4×4×4 k-points the main method (PBEsol, or RPBE in Fe, Co and Ni) missed 63 measured volumes of solutes and vacancies in elemental metals by just over 25% of their mean size on average, with every clear sign right, which narrowly fails a mark that was set beforehand. It was worst in iron and for both vacancies that were checked, whose contractions came out about twice the measured ones. No compound was checked. The series' departures from straight lines depend on the k-mesh, and are unsure.", "definitions": "Strain and stress are positive in tension. The conventional cell's a lies along x and its b in the plane of x and y, and tensors are listed as xx, yy, zz, yz, xz and xy. The elastic dipole is minus the formation energy's slope in the strain, with the atoms' chemical potentials fixed. The relaxation volume is that energy's slope in the pressure, where 1 Å³ is 6.24 meV/GPa. It's the crystal's change of volume at a fixed number of sites. An atom's listed neighbours are only its nearest, and may leave out bonds that are over about a tenth longer. Under biaxial strain the crystal is a film on the named plane with a free face, and under uniaxial stress a bar along the named direction with free sides, both by linear elasticity.", "notes": [], "host_crystal": {"space_group": "Pm-3m", "a_b_c_Å": {"PBEsol": [2.976, 2.976, 2.976], "r²SCAN": [2.983, 2.983, 2.983], "RPBE": [3.021, 3.021, 3.021]}, "volume_per_atom_Å3": {"PBEsol": 13.18, "r²SCAN": 13.27, "RPBE": 13.79}, "bulk_modulus_GPa": {"PBEsol": 219, "r²SCAN": 221, "RPBE": 194}, "elastic_constants_in_PBEsol_GPa": {"C11": 337, "C12": 160, "C44": 136}}, "structure_in_PBEsol": {"point_group_within_0.04_Å": "m-3m", "in_words": "One Be has 8 Ru at 2.51 Å, and lies on a site of Al, which in the perfect crystal has 8 neighbours at a mean 2.58 Å.", "nearest_atoms_Å": ["Be 0.00 0.00 0.00", "Ru -1.45 -1.45 -1.45", "Ru -1.45 -1.45 1.45", "Ru 1.45 -1.45 -1.45", "Ru 1.45 -1.45 1.45", "Ru -1.45 1.45 -1.45", "Ru 1.45 1.45 -1.45", "Ru -1.45 1.45 1.45", "Ru 1.45 1.45 1.45"]}, "Bader_charges_and_volumes_in_PBEsol": "Be +1.35 e and 3.1 Å³; the perfect host's Al +1.95 e and 5.3 Å³; the perfect host's Ru -1.95 e and 21.1 Å³", "elastic_dipole_eV": {"PBEsol": [-6.3, -6.3, -6.3, 0.0, 0.0, 0.0], "r²SCAN": [-6.2, -6.2, -6.2, 0.0, 0.0, 0.0], "RPBE": [-5.8, -5.8, -5.8, 0.0, 0.0, 0.0]}, "relaxation_volume_Å3": {"PBEsol": -4.6, "r²SCAN": -4.5, "RPBE": -4.8}, "slopes_of_the_formation_energy": {"meV_per_%_of_biaxial_strain": {"(0 0 1)": {"PBEsol": 66, "r²SCAN": 67, "RPBE": 62}}, "meV_per_%_of_strain_under_uniaxial_stress": {"[1 0 0]": {"PBEsol": 22, "r²SCAN": 23, "RPBE": 21}}}, "agreement_of_the_methods": "Each of the defect's volumes and slopes has 3 methods. Of the 3 that aren't close to zero, they agree on every sign, and their range is a median 8% of the largest size.", "series_in_PBEsol": {"hydrostatic_pressure": {"volume_change_%": [-1.5, 0.0, 1.5], "pressure_GPa": [3.41, 0.0, -3.17], "defect": {"change_in_formation_energy_meV": [-97, 0, 92], "mean_distance_from_Be_to_its_8_nearest_Ru_Å": [2.495, 2.507, 2.52]}}, "biaxial_strain_on_(0 0 1)": {"strain_%": [-2.0, -1.0, 0.0, 1.0, 2.0], "stress_GPa": [-7.35, -3.56, 0.0, 3.35, 6.53], "volume_change_per_unit_strain": 1.05, "defect": {"change_in_formation_energy_meV": [-151, -71, 0, 62, 114], "mean_distance_from_Be_to_its_8_nearest_Ru_Å": [2.491, 2.499, 2.507, 2.517, 2.526]}}, "uniaxial_stress_along_[1 0 0]": {"strain_%": [-1.0, 0.0, 1.0], "stress_GPa": [-2.4, 0.0, 2.28], "volume_change_per_unit_strain": 0.36, "defect": {"change_in_formation_energy_meV": [-24, 0, 21], "mean_distance_from_Be_to_its_8_nearest_Ru_Å": [2.505, 2.507, 2.511]}}}, "run_times": ["PBEsol relaxation, in the DFT code (128 atoms): 25 s on 32 vCPUs (Intel Xeon).", "PBEsol relaxation and search for lower states of the perfect supercell, in the DFT code (128 atoms): 69 s on 32 vCPUs (AMD EPYC).", "PBEsol relaxation and search for lower states, in the DFT code (128 atoms): 215 s on 32 vCPUs (AMD EPYC).", "PBEsol relaxations and searches for lower states under strain of the perfect supercell, in the DFT code, 3 runs (128 atoms): 167 to 805 s each on 32 vCPUs (AMD EPYC).", "PBEsol relaxations and searches for lower states under strain, in the DFT code, 3 runs (128 atoms): 659 to 1,388 s each on 32 vCPUs (AMD EPYC 9755, Intel Xeon).", "r²SCAN relaxation and search for lower states of the perfect supercell, in the DFT code (128 atoms): 114 s on 32 vCPUs (AMD EPYC).", "r²SCAN relaxation and search for lower states, in the DFT code (128 atoms): 359 s on 32 vCPUs (AMD EPYC).", "RPBE relaxation and search for lower states of the perfect supercell, in the DFT code (128 atoms): 80 s on 32 vCPUs (AMD EPYC).", "RPBE relaxation and search for lower states, in the DFT code (128 atoms): 280 s on 32 vCPUs (Intel Xeon)."]}